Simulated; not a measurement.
{"formula": "Ag2FeGaO4", "space_group": "P-3m1", "property": "lattice thermal conductivity", "of": {"temperature_K": 300}, "method": {"name": "the phonons' Boltzmann equation with three-phonon, four-phonon and isotope scattering but none by spins, and wave-like tunnelling between branches, on forces from r²SCAN+U", "program": "The DFT code, phono3py 4.13 and FourPhonon 1.3, with our own scripts for the force constants", "known_error": "In our test of r²SCAN near 300 K on 44 crystals that are bonded in three dimensions, it lay typically 13% above single crystals' measured values and 50% above polycrystals', and one in ten was off by a factor of 2. None of those was a metal or a magnet, or held hydrogen."}, "notes": ["The conductivity is a mean over directions, for the perfect lattice as it is at 0 K, whether or not that survives to this temperature.", "The force constants were fitted to the forces in 28 randomly displaced supercells, with Born charges found by perturbation theory with PBEsol+U, on the crystal as relaxed in that, with a U of 3.5 eV on Fe.", "The strongest bonds set the cubic forces' share, which says little of a loosely held atom.", "The carriers' medians are weighted by the heat that each mode carries, and that of the free path needn't be the product of the other two. These medians follow whichever modes still carry the heat, so more scattering can raise them.", "Branches are counted from the lowest at each wavevector.", "The phonons' mesh has 1,445 wavevectors, and a listed mode's share of the heat is that of all its equivalent wavevectors together. The modes nearest Γ also stand for the longer waves that the mesh misses, so their shares, and those of the lowest frequencies, depend on the mesh.", "Tunnelling between branches is in the conductivity, and is left out of the shares of the heat and of the medians.", "The grains' walls are taken to scatter every phonon. The values by axis within one grain include tunnelling.", "The crystal is taken as perfectly ordered, and any mixing of its elements on one kind of site, as in a solid solution, would usually lower the conductivity, and greatly if their masses differ widely.", "An element's sites are numbered in the order in which the structure lists them.", "The heat capacity and the diffusivity too are the vibrations' alone.", "Wavevectors q are in the reciprocal axes of the conventional cell.", "The remaining notes are on the crystal's structure and ground state.", "In our tests on oxides, the gap in r²SCAN with a U missed measured ones by 0.5 eV on average, and was about as often too wide as too narrow.", "r²SCAN+U can choose the wrong magnetic order, or give one to a crystal that really has none."], "values": {"conductivity_W_per_m_K": 22, "conductivity_by_axis_W_per_m_K": {"a": 19, "b": 19, "c": 27}, "isotopically_pure_conductivity_W_per_m_K": 22, "conductivity_in_100_nm_grains_W_per_m_K": 13, "conductivity_by_axis_within_one_100_nm_grain_W_per_m_K": {"a": 13, "b": 13, "c": 14}, "frequency_below_which_heat_is_carried_in_100_nm_grains_cm-1": {"50%": 116, "90%": 265}, "percent_of_heat_by_the_lowest_three_branches_in_100_nm_grains": 24, "lattice_thermal_diffusivity_mm2_per_s": 8.0, "isochoric_heat_capacity_MJ_per_m3_K": 2.72, "heat_carriers": {"median_free_path_nm": 50, "median_speed_km_per_s": 3.6, "median_lifetime_ps": 14, "percent_of_heat_capacity_that_carries_half_the_heat": 2.6}, "frequency_below_which_heat_is_carried_cm-1": {"50%": 85, "90%": 217}, "percent_of_heat_by_frequency_cm-1": {"0 to 50": 29, "50 to 100": 29, "100 to 150": 22, "150 to 200": 8, "200 to 250": 5, "250 to 300": 3, "over 300": 4}, "percent_of_heat_by_branch": {"1": 14, "2": 12, "3": 8, "4": 8, "5": 9, "6": 10, "7 to 24": 38}, "modes_that_carry_the_most_heat": [{"branch": 1, "at": "q = (1/17, 0, 0)", "equivalent_wavevectors": 6, "frequency_cm-1": 12, "speed_km_per_s": 1.7, "lifetime_ps": 690, "percent_of_heat": 3.2}, {"branch": 2, "at": "q = (1/17, 1/17, 1/5)", "equivalent_wavevectors": 12, "frequency_cm-1": 43, "speed_km_per_s": 4.9, "lifetime_ps": 50, "percent_of_heat": 2.6}, {"branch": 5, "at": "q = (0, 0, 1/5)", "equivalent_wavevectors": 2, "frequency_cm-1": 42, "speed_km_per_s": 7.8, "lifetime_ps": 110, "percent_of_heat": 2.5}, {"branch": 4, "at": "q = (1/17, 0, 1/5)", "equivalent_wavevectors": 6, "frequency_cm-1": 48, "speed_km_per_s": 5.4, "lifetime_ps": 53, "percent_of_heat": 2.0}, {"branch": 4, "at": "q = (0, 1/17, 1/5)", "equivalent_wavevectors": 6, "frequency_cm-1": 48, "speed_km_per_s": 5.2, "lifetime_ps": 50, "percent_of_heat": 1.8}, {"branch": 2, "at": "q = (2/17, 0, 1/5)", "equivalent_wavevectors": 6, "frequency_cm-1": 45, "speed_km_per_s": 5.2, "lifetime_ps": 52, "percent_of_heat": 1.4}, {"branch": 1, "at": "q = (1/17, 2/17, 1/5)", "equivalent_wavevectors": 12, "frequency_cm-1": 50, "speed_km_per_s": 4.4, "lifetime_ps": 34, "percent_of_heat": 1.2}, {"branch": 6, "at": "q = (1/17, 1/17, 2/5)", "equivalent_wavevectors": 12, "frequency_cm-1": 85, "speed_km_per_s": 5.2, "lifetime_ps": 24, "percent_of_heat": 1.2}], "heat_capacity_weighted_anharmonic_linewidth_percent_of_frequency": 1.6, "cubic_forces_at_classical_thermal_displacements_percent_of_harmonic": 17, "four_phonon_percent_of_heat_carrying_phonons_scattering": 14, "tunnelling_percent_of_conductivity": 1}, "structure": {"cell": {"a": 3.012, "c": 12.442}, "sites": [["Ag", "2d", "1/3", "2/3", 0.2512], ["Fe", "1a", 0, 0, 0], ["Ga", "1b", 0, 0, 0.5], ["O", "2d", "1/3", "2/3", 0.0834], ["O", "2d", "1/3", "2/3", 0.4201]], "relaxed_in": "r²SCAN+U (U = 2.5 eV on Fe)", "starting_structure": "a calculated one from the Open Quantum Materials Database"}, "ground_state": {"method": "r²SCAN+U", "program": "dft", "energy_above_hull_meV_per_atom": 2, "magnetic_order": "antiferromagnetic"}, "notes_on_the_results": {"notes": ["The forces are those of the antiferromagnetic state that was calculated, at 0 K. Its spins then have less symmetry than the crystal, so the fit averages the force constants over their domains, and misses the harmonic forces by 1.9%. Heat that the spins carry is left out, and so is their scattering of phonons. That scattering would lower the lattice's part, above all where the spins are disordered. In our test at 300 K, MnF₂, MnO and MnTe, and NiO and Fe₂O₃ with a U, came out at 0.7 to 1.4 times their measured conductivities, but Cr₂O₃ at 3.4 times.", "The conductivity would be 30% higher without four-phonon scattering, and 1% lower in the relaxation-time approximation. The rise without four-phonon scattering is more than those collisions' share suggests, partly since it rests on modes with little other scattering, which are sampled coarsely.", "Our own correction for the longest sound waves, which phono3py's mesh samples poorly, gives 6% of the conductivity.", "By the fitted force constants, the lowest optical mode at Γ is 34 cm⁻¹, moving the atoms mostly perpendicular to c, with 35% of its kinetic energy on Ga, 33% on Fe and 32% on O (18% on O1 and 15% on O2); and the lowest mode of the waves that double the cell, at A, is 19 cm⁻¹, moving the atoms mostly perpendicular to c, with 41% of its kinetic energy on Ga, 40% on Ag and 19% on O (18% on O2). Under 40 cm⁻¹ the fit can be off by tens of cm⁻¹, and can hide a weak instability. A mode can be low because its atoms are heavy, so these shares needn't show which atom is held most loosely.", "A separate calculation of its harmonic spectrum, by frozen waves, found no imaginary mode at its own wavevectors."]}, "run_times": {"this_property": ["Drawing of randomly displaced supercells: 2 s on 4 vCPUs (AMD EPYC).", "r²SCAN+U single point, 32 runs (spin-polarised): from 45 s (96 atoms, 2×2×2 k-mesh) to 3.2 min (160 atoms, 2×2×2 k-mesh) on 16 vCPUs, summing to 62 min.", "PBEsol+U single point (32 atoms, 24 k-points, spin-polarised): 24 s on 4 vCPUs (AMD EPYC).", "PBEsol+U single point, 2 runs (32 atoms, spin-polarised): 21 s (96 k-points) and 30 s (128 k-points) on 16 vCPUs.", "PBEsol+U relaxation (32 atoms, 56 k-points, spin-polarised, 5 steps): 24 s on 16 vCPUs (AMD EPYC).", "PBEsol+U single point with band energies, 3 runs (32 atoms, 96 k-points, spin-polarised): from 20 s (bands at 17 k-points) to 58 s (bands at 122 k-points) on 16 vCPUs (AMD EPYC), summing to 1.9 min.", "PBEsol+U DFPT permittivity and Born charges with their ground state (32 atoms, 60 k-points, further k-points of its own for the field's response, spin-polarised): 3.9 min on 16 vCPUs (AMD EPYC).", "phono3py and FourPhonon, phonon Boltzmann transport with three-phonon scattering and randomly sampled four-phonon processes, after a fit of force constants to given forces (8 atoms, 1,445 three-phonon q-points): 8.4 min on 16 vCPUs (AMD EPYC).", "Together these used 21 vCPU-hours."]}}